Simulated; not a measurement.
{"formula": "V3S4", "space_group": "P6_3/m", "property": "phonon-limited electrical resistivity", "method": {"name": "An attempt at harmonic phonons and their coupling to each spin's electrons by linear response in PBEsol, without spin–orbit coupling", "program": "dft", "known_error": "It leaves out magnons and disorder of the spins, and in our tests it gave 0.24 to 0.79 times the measured resistivities of seven magnets that are ordered at 300 K, and Fe's current a polarisation of 21%, against 77% measured in a film (arXiv:2412.20531)."}, "notes": ["It's in PBEsol since the DFT code's linear response in r²SCAN doesn't take magnets.", "The remaining notes are on the crystal's structure and ground state.", "A real form can lie above another if it is made at high pressure or temperature. DFT can also misrank two forms, as r²SCAN puts rutile above anatase, and hcp Co above bcc.", "r²SCAN can give a metal moments that are too large, or that the real one lacks, and can choose the wrong order.", "r²SCAN's large moments on V made several metals' volumes over 5% too large in our tests."], "caution": "The crystal's structure or ground state is in some doubt; see the notes after the results.", "structure": {"cell": {"a": 9.297, "c": 3.442}, "sites": [["V", "6h", 0.4857, 0.1306, 0.25], ["S", "2c", "1/3", "2/3", 0.25], ["S", "6h", 0.3551, 0.3091, 0.25]], "relaxed_in": "r²SCAN", "starting_structure": "a measured one from the Crystallography Open Database"}, "values": {"resistivity_300K_microohm_cm": null}, "ground_state": {"method": "r²SCAN", "program": "dft", "energy_above_hull_meV_per_atom": 47, "magnetic_order": "antiferromagnetic"}, "notes_on_the_results": {"notes": ["No value is given. PBEsol loses its moments, so the response would be of another state than the ground state's. Either state may be the real one.", "The remaining notes are on the crystal's structure and ground state.", "Its volume ends 8% larger than in the measured structure from which it began, which is beyond the usual error.", "The crystal lies 47 meV per atom above another structure of this formula, a measured one (COD 1537894) in space group C2/m.", "A non-collinear magnetic order, of which none was calculated, is likely to be lower.", "In its magnetic order, a distortion strains the crystal by up to 0.8% and shifts atoms by up to 0.04 Å, which is averaged out in the structure that is given.", "The ground state's bands, in r²SCAN, touch or overlap only slightly, and that functional can close a real gap."]}, "run_times": {"this_property": ["PBEsol single point, 2 runs (28 atoms, spin-polarised): 8 s (24 k-points) and 63 s (240 k-points) on 16 vCPUs (AMD EPYC).", "PBEsol relaxation, 3 runs (28 atoms): from 36 s (96 k-points, 6 steps) to 50 s (240 k-points, 4 steps) on 16 vCPUs (AMD EPYC), summing to 2.2 min.", "Together these used 55 vCPU-minutes."]}}